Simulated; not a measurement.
{"formula": "Ba3SrFe2O9", "space_group": "P-3m1", "property": "band gap and magnetic moments under pressure", "method": {"name": "r²SCAN+U (U = 2.5 eV on Fe), from cells of slightly less and more volume with the shape and atoms relaxed, at 0 K", "program": "dft", "known_error": "In our tests of r²SCAN on nine mostly stiff crystals without moments, the gap's dE/d ln V was on average 1.0 eV from the measured one and its dE/dP 7 meV per GPa, though a soft crystal's error per GPa can be many times that, and those tests say nothing of a magnet's slopes."}, "notes": ["The remaining notes are on the crystal's structure and ground state.", "In our tests on oxides, the gap in r²SCAN with a U missed measured ones by 0.5 eV on average, and was about as often too wide as too narrow.", "r²SCAN+U can choose the wrong magnetic order, or give one to a crystal that really has none."], "values": {"gap_slope_with_pressure_meV_per_GPa": 40.9, "gap_slope_with_log_volume_eV": -3.82, "least_direct_gap_slope_with_log_volume_eV": -1.73, "log_moment_slope_with_log_volume": 0.49, "hydrostatic_bulk_modulus_GPa": 93.4}, "structure": {"cell": {"a": 5.74, "c": 7.339}, "sites": [["Ba", "1a", 0, 0, 0], ["Ba", "2d", "1/3", "2/3", 0.301], ["Sr", "1b", 0, 0, 0.5], ["Fe", "2d", "1/3", "2/3", 0.8399], ["O", "3e", 0.5, 0, 0], ["O", "6i", 0.1839, 0.8161, 0.7034]], "relaxed_in": "r²SCAN+U (U = 2.5 eV on Fe)", "starting_structure": "a calculated one from the Alexandria database"}, "ground_state": {"method": "r²SCAN+U", "program": "dft", "energy_above_hull_meV_per_atom": 86, "band_gap_eV": 0.53, "magnetic_order": "antiferromagnetic"}, "notes_on_the_results": {"notes": ["With 2% less and more volume (steps of 0.02 in ln V), and the shape and atoms relaxed, in the same magnetic order, the pressure changes by +2.01 and −1.72 GPa, which is a bulk modulus of 93.4 GPa. Each 1% of volume changes a by 0.20% and c by 0.60%.", "The r²SCAN+U gap changes by +79 meV when squeezed and by −74 meV when stretched, so dE/d ln V is −3.82 eV and dE/dP is 40.9 meV per GPa.", "The least direct gap changes by +37 meV when squeezed and by −32 meV when stretched, so its dE/d ln V is −1.73 eV and its dE/dP is 18.5 meV per GPa.", "The integral of the spin density's size, which is 0.51 μB per atom, changes by −0.99% when squeezed and by +0.97% when stretched, so d ln m/d ln V is 0.49."]}, "run_times": {"this_property": ["r²SCAN+U relaxation in a fixed cell, 5 runs (30 atoms, 144 k-points, spin-polarised): from 19 s (4 steps) to 55 s (5 steps) on 16 vCPUs, summing to 3.1 min.", "r²SCAN+U single point with band energies, 3 runs (30 atoms, 144 k-points, bands at 21 k-points, spin-polarised): 30 to 38 s each on 16 vCPUs (Intel Xeon), summing to 98 s.", "Together these used 76 vCPU-minutes."]}}